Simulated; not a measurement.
{"formula": "NaB3O3(OH)4", "space_group": "C2/c", "property": "electric field gradients and quadrupole couplings", "method": {"name": "r²SCAN", "program": "dft", "known_error": "In our tests on 74 crystals, 83 quadrupole couplings of various elements lay typically 10% from the measured ones, and within 25% four times in five, though small ones can be far off."}, "notes": ["The gradients are for atoms at rest. Vzz is the tensor's principal value of largest size. A coupling is the size of eQVzz/h, for the isotope's tabulated quadrupole moment Q (Stone, IAEA, INDC(NDS)-0833, 2021). A site's number counts its element's sites in the structure's order.", "Our tests had no ²H. Where water or a CH₃, NH₃ or NH₄ group turns, a measured coupling is an average, and can be far smaller.", "The remaining notes are on the crystal's structure and ground state.", "The gap in r²SCAN is typically 20 to 30% too narrow, by our tests."], "caution": "Some of these results are doubtful; see the notes after them.", "values": {"sites": {"Na": {"Vzz_1e21_V_per_m2": 0.45, "asymmetry": 0.72, "isotope": "23Na", "quadrupole_coupling_size_MHz": 1.14, "highest_NQR_line_MHz": 0.619}, "H1": {"Vzz_1e21_V_per_m2": 3.24, "asymmetry": 0.11, "isotope": "2H", "quadrupole_coupling_size_MHz": 0.224, "highest_NQR_line_MHz": 0.174}, "H2": {"Vzz_1e21_V_per_m2": 3.23, "asymmetry": 0.09, "isotope": "2H", "quadrupole_coupling_size_MHz": 0.223, "highest_NQR_line_MHz": 0.172}, "H3": {"Vzz_1e21_V_per_m2": 3.15, "asymmetry": 0.1, "isotope": "2H", "quadrupole_coupling_size_MHz": 0.217, "highest_NQR_line_MHz": 0.168}, "H4": {"Vzz_1e21_V_per_m2": 3.55, "asymmetry": 0.09, "isotope": "2H", "quadrupole_coupling_size_MHz": 0.246, "highest_NQR_line_MHz": 0.19}, "B1": {"Vzz_1e21_V_per_m2": 2.46, "asymmetry": 0.32, "Vzz_axis": "at 88° to its shortest bond (to O)", "isotope": "11B", "quadrupole_coupling_size_MHz": 2.42, "highest_NQR_line_MHz": 1.23}, "B2": {"Vzz_1e21_V_per_m2": 2.53, "asymmetry": 0.36, "Vzz_axis": "at 88° to its shortest bond (to O)", "isotope": "11B", "quadrupole_coupling_size_MHz": 2.48, "highest_NQR_line_MHz": 1.27}, "B3": {"Vzz_1e21_V_per_m2": 0.69, "asymmetry": 0.59, "Vzz_axis": "at 85° to its shortest bond (to O)", "isotope": "11B", "quadrupole_coupling_size_MHz": 0.674, "highest_NQR_line_MHz": 0.356}, "O1": {"Vzz_1e21_V_per_m2": 7.8, "asymmetry": 0.12, "isotope": "17O", "quadrupole_coupling_size_MHz": 4.83, "highest_NQR_line_MHz": 1.44}, "O2": {"Vzz_1e21_V_per_m2": 10.6, "asymmetry": 0.36, "isotope": "17O", "quadrupole_coupling_size_MHz": 6.53, "highest_NQR_line_MHz": 1.91}, "O3": {"Vzz_1e21_V_per_m2": 8.11, "asymmetry": 0.33, "isotope": "17O", "quadrupole_coupling_size_MHz": 5.02, "highest_NQR_line_MHz": 1.48}, "O4": {"Vzz_1e21_V_per_m2": 10.0, "asymmetry": 0.45, "isotope": "17O", "quadrupole_coupling_size_MHz": 6.22, "highest_NQR_line_MHz": 1.8}, "O5": {"Vzz_1e21_V_per_m2": 7.62, "asymmetry": 0.21, "isotope": "17O", "quadrupole_coupling_size_MHz": 4.72, "highest_NQR_line_MHz": 1.4}, "O6": {"Vzz_1e21_V_per_m2": 11.2, "asymmetry": 0.84, "isotope": "17O", "quadrupole_coupling_size_MHz": 6.94, "highest_NQR_line_MHz": 1.88}, "O7": {"Vzz_1e21_V_per_m2": 10.4, "asymmetry": 0.97, "isotope": "17O", "quadrupole_coupling_size_MHz": 6.46, "highest_NQR_line_MHz": 1.72}}}, "structure": {"cell": {"a": 18.327, "b": 9.848, "c": 6.261, "beta": 104.21}, "sites": [["Na", "8f", 0.173, 0.2377, 0.1028], ["H", "8f", 0.0519, 0.0792, 0.9733], ["H", "8f", 0.0591, 0.4422, 0.0017], ["H", "8f", 0.1956, 0.4337, 0.8309], ["H", "8f", 0.2493, 0.3839, 0.45], ["B", "8f", 0.0215, 0.3012, 0.5163], ["B", "8f", 0.097, 0.1011, 0.5008], ["B", "8f", 0.1587, 0.3288, 0.5538], ["O", "8f", 0.0295, 0.16, 0.5183], ["O", "8f", 0.0501, 0.3436, 0.9946], ["O", "8f", 0.0805, 0.3833, 0.5165], ["O", "8f", 0.1009, 0.0364, 0.9802], ["O", "8f", 0.1562, 0.1807, 0.4946], ["O", "8f", 0.1952, 0.4002, 0.4044], ["O", "8f", 0.1991, 0.3389, 0.7839]], "relaxed_in": "r²SCAN", "starting_structure": "a measured one from the Crystallography Open Database"}, "ground_state": {"method": "r²SCAN", "program": "dft", "energy_above_hull_meV_per_atom": 0, "magnetic_order": "none"}, "notes_on_the_results": {"notes": ["By Löwdin's projections, B1's p orbital along the axis of Vzz holds 0.53 electrons, and the two across it 0.61 each on average; B2's p orbital along the axis of Vzz holds 0.52 electrons, and the two across it 0.60 each on average; B3's p orbital along the axis of Vzz holds 0.56 electrons, and the two across it 0.59 each on average. These counts move charge from anions to cations, so they compare only between sites with like neighbours, and to about 0.03 electron. In our tests an imbalance of under 0.2 electron followed the gradient poorly.", "Where the asymmetry is near 1, Vzz's sign and axis say little."]}, "run_times": {"this_property": ["r²SCAN single point with electric field gradients (60 atoms, 75 k-points): 15 s on 16 vCPUs (AMD EPYC).", "r²SCAN single point (60 atoms, 75 k-points): 26 s on 16 vCPUs (AMD EPYC).", "Together these used 11 vCPU-minutes."]}}